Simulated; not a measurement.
{"formula": "C11H15N5O2", "space_group": "P-1", "property": "band gap", "method": {"name": "HSE06, without phonons or spin–orbit coupling, but for the values that name the coupling", "program": "dft", "known_error": "In our tests on crystals of molecules or rare-gas atoms, HSE06's gap was 2 to 4.6 eV narrower than our G₀W₀'s and 3.8 narrower than one measured band gap, though 0.3 above one edge of absorption."}, "notes": ["HSE06's band edges were sought on its k-mesh, at points where the ground state's bands lie at or near their edges, and where its own levels pointed to a narrower gap. So a place that symmetry doesn't fix is usually taken from those bands, and is only rough.", "Coordinates of k are in the reciprocal axes of the conventional cell."], "values": {"band_gap_eV": 4.39, "gap_type": "indirect, but nearly direct", "valence_top_at": "zone-boundary point k = (0.5, 0, −0.5)", "conduction_bottom_at": "near k = (0.29, −0.28, 0.39)", "least_direct_gap_eV": 4.42, "least_direct_gap_at": "zone-boundary point k = (0.5, 0, 0)", "band_gap_with_spin_orbit_eV": 4.4}, "structure": {"cell": {"a": 7.024, "b": 9.157, "c": 9.133, "alpha": 102.24, "beta": 91.53, "gamma": 101.29}, "sites": [["C", "2i", 0.0138, 0.2206, 0.1051], ["C", "2i", 0.1486, 0.7449, 0.4391], ["C", "2i", 0.1433, 0.1505, 0.1731], ["C", "2i", 0.1758, 0.172, 0.8887], ["C", "2i", 0.2189, 0.6558, 0.3006], ["C", "2i", 0.2606, 0.6453, 0.882], ["C", "2i", 0.2824, 0.0947, 0.0848], ["C", "2i", 0.3164, 0.0584, 0.312], ["C", "2i", 0.3729, 0.5766, 0.7544], ["C", "2i", 0.3799, 0.5769, 0.3378], ["C", "2i", 0.4762, 0.5071, 0.2002], ["H", "2i", 0.0789, 0.2006, 0.4656], ["H", "2i", 0.0956, 0.5754, 0.2345], ["H", "2i", 0.1601, 0.7567, 0.7231], ["H", "2i", 0.1845, 0.1816, 0.7725], ["H", "2i", 0.1779, 0.5567, 0.9325], ["H", "2i", 0.2715, 0.7374, 0.2312], ["H", "2i", 0.2683, 0.4974, 0.6689], ["H", "2i", 0.3593, 0.725, 0.9718], ["H", "2i", 0.3197, 0.4873, 0.3967], ["H", "2i", 0.3772, 0.0251, 0.4065], ["H", "2i", 0.3662, 0.4291, 0.1176], ["H", "2i", 0.4445, 0.6673, 0.7011], ["H", "2i", 0.4553, 0.4026, 0.8547], ["H", "2i", 0.4905, 0.6591, 0.4166], ["H", "2i", 0.4899, 0.0147, 0.8545], ["O", "2i", 0.0405, 0.2622, 0.5653], ["O", "2i", 0.2588, 0.8185, 0.5478], ["N", "2i", 0.0368, 0.2315, 0.9612], ["N", "2i", 0.1263, 0.7231, 0.8204], ["N", "2i", 0.167, 0.1265, 0.3159], ["N", "2i", 0.3039, 0.1015, 0.9406], ["N", "2i", 0.3912, 0.036, 0.1755]], "relaxed_in": "r²SCAN+rVV10", "starting_structure": "a measured one from the Crystallography Open Database"}, "ground_state": {"method": "r²SCAN+rVV10", "program": "dft", "energy_above_hull_meV_per_atom": 142, "band_gap_eV": 3.58, "magnetic_order": "none"}, "notes_on_the_results": {"notes": ["The gap with spin–orbit coupling is HSE06's, plus the 0.01 eV that the coupling adds to the gap in r²SCAN on this structure.", "The remaining notes are on the crystal's structure and ground state.", "Its volume ends 6% smaller than in the measured structure from which it began. The calculation leaves out thermal and zero-point expansion."]}, "run_times": {"this_property": ["HSE06 single point with band energies (66 atoms, 12 k-points, bands at 8 k-points): 62 s on 16 vCPUs (Intel Xeon).", "r²SCAN single point, 2 runs (66 atoms): 7 s (18 k-points) and 42 s (72 k-points) on 16 vCPUs.", "r²SCAN single point with band energies, 2 runs (66 atoms, 18 k-points): 32 s (bands at 59 k-points) and 37 s (bands at 77 k-points) on 16 vCPUs (Intel Xeon).", "r²SCAN+SOC single point with band energies (66 atoms, 18 k-points, with a search for the band edges over many further k-points): 47 s on 16 vCPUs (Intel Xeon).", "Together these used 61 vCPU-minutes.", "Of these, the runs added for a study of the band edges with spin–orbit coupling (methods run: r²SCAN, r²SCAN+SOC) used 44 vCPU-minutes.", "A calculation may also rest on runs that weren't added for it."]}}